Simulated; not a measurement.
{"step": "NiCl* + H* → Ni* + HCl*", "face": "NiSi(010)", "about": "Part of a network of reactions for the thermal atomic layer deposition of NiSi on itself. The slab was cut from the crystal at rev-vdW-DF2's lattice (a = 5.156, b = 3.364, c = 5.600 Å), and is 6.7 Å thick, with its lowest 40% of atoms held and Ni and Si outermost. In rev-vdW-DF2 its surface energy is 16% above that of the lowest face that was tried, (111), at chemical potentials midway between those of the film's equilibria with its two neighbouring solids. In rev-vdW-DF2's tests of this slab with Cl, CO and an adatom, a finer k-mesh than the energies' moved an energy of adsorption by up to 0.01 eV (0.9%), a wider cell (where the site was the same) by 0.05 eV (3.9%), and more held layers by 0.03 eV (2.3%), where the percentages are of those energies' mean size. Large adsorbates in the wide cell also shift the top atoms sideways, by up to 0.5 Å, which those tests don't cover. ", "method": "Plane-wave PAW DFT in our DFT code. rev-vdW-DF2 made the structures and vibrations, from starts that learned potentials proposed, and r²SCAN+rVV10, optB88-vdW and RPBE are single points on those structures. optB88-vdW is close kin to rev-vdW-DF2, so their agreement shows little, and RPBE has no dispersion, so it binds large fragments too weakly. A star marks what is adsorbed. Each fragment is alone in its cell on a clean face, where a film that grows is crowded and rough. Energies are electronic, with no zero-point energy unless they say so. The slab is Ni40Si40, with its lowest 32 atoms held, in a cell of 1.16 nm² by 22.5 Å, with a dipole correction. Its k-mesh is 2×2 shifted for structures and 3×3 shifted for energies, which are extrapolated from a Gaussian smearing of 0.2 eV. Each energy had a search for lower electronic states. rev-vdW-DF2's also tested for a magnet, and the other methods have spin only where it found one. Wavenumbers are with the slab held still, so by the reduced mass the stretch of a bond to one of its atoms is too low, by up to about half where that atom is much the lighter. Reactants and products are each at their lowest found, and apart, from runs that aren't among those timed here. Atoms count as bonded within 1.22 times the sum of their covalent radii plus 0.1 Å, and hollows of different stacking aren't told apart.", "search": "The learned potential PET-MAD began 18 scans and 40 guesses with the bonds half made, and refined the lowest, which it also tried at 24 other places. Another learned potential climbed from 32 copies of the lowest tops. DFT tried 3 of the lowest paths, and a lower one may exist. Moves between sites and conformers are taken to be faster than the step. One calculator jumped between all these structures, which is the likely cause of any warning on its trajectory's energy.", "known_errors": ["Against 15 barriers of small molecules on Ru, Rh, Ir and NiAl, derived from measurements (three are those of functionals that match molecular beams, one of them RPBE), the mean absolute error was 0.41 eV (46% of the mean size) in rev-vdW-DF2, 0.50 (55%) in r²SCAN+rVV10, 0.35 (39%) in optB88-vdW and 0.16 (18%) in RPBE. On average rev-vdW-DF2 put the 7 from the gas 0.56 eV (77%) too low, the 5 splittings on the surface 0.29 eV (31%) too low and the 3 recombinations 0.28 eV (22%) too high. In rev-vdW-DF2, 29 differences between them of over 0.2 eV (0.87 on average) were 58% off, and 86% had the right sign. So rev-vdW-DF2 missed our pass mark (0.2 eV and 25%, with differences under 50% off and 85% right in sign). RPBE met it. Trends between faces are barely tested. No measured case had a halogen, a precursor or a large ligand, or was on Mo or a silicide.", "In all 26 whole reactions that were checked against tabulated enthalpies (of metal halides, carbonyls and RuO₄), all four methods put the way from the gaseous precursor to the film too far uphill, by a mean 1.6 to 1.9 eV a molecule (47% to 57% of the mean size). Their spread doesn't show this error, and how it's shared among the steps is unknown.", "A random 162 steps were searched again on PET-MAD alone, about three times as hard and from another seed. In rev-vdW-DF2 its top was over 0.1 eV lower (about 14% of a typical barrier) in 24, and that much higher in 11. Only 10 of the lower ones were converged saddles that lead to the products, and those were at most 0.5 eV lower.", "As a test of the program alone, VASP made r²SCAN+rVV10 single points on the same structures for 1099 steps of smaller fragments without spin. Its barriers differed from our DFT code's by a mean 0.004 eV (0.6% of their mean size), and by at most 0.03."], "outcome": "The top is a saddle that was converged on DFT's forces, with a negative curvature along its mode. DFT relaxations from its two sides gave the structures before and after it. Those could stop at 0.05 eV/Å, so either may be a shelf and no true minimum.", "top_above_the_reactants_eV": {"rev-vdW-DF2": 1.54, "r²SCAN+rVV10": 1.78, "optB88-vdW": 1.6, "RPBE": 1.37, "range": "0.41 eV, 26% of their mean size (0.24 eV without RPBE)"}, "reaction_energy_eV": {"rev-vdW-DF2": 1.39, "r²SCAN+rVV10": 1.63, "optB88-vdW": 1.42, "RPBE": 1.26, "range": "0.37 eV, 26% of their mean size (0.24 eV without RPBE)", "signs": "agree"}, "rates": {"about": "By transition-state theory, at kT/h over the highest in free energy of the top and the two sides, with no tunnelling, diffusion or count of equivalent paths. Where two fragments meet, a constant is per site, and is to be multiplied by both coverages. The adsorbate's atoms vibrate harmonically on a rigid slab, with imaginary modes and those under 50 cm⁻¹ raised to that, which understates the entropy of what is loosely bound.", "°C": [200, 300, 400], "forward": {"rev-vdW-DF2_zero_point_change_to_the_top_eV": -0.11, "rev-vdW-DF2_prefactor_over_the_top_at_300_°C_per_s": "2.0e+13", "log10_rate_constant_per_s": {"rev-vdW-DF2": [-2.0, 0.7, 2.7], "r²SCAN+rVV10": [-4.6, -1.4, 0.9], "optB88-vdW": [-2.7, 0.2, 2.2], "RPBE": [-0.2, 2.2, 3.9], "range": [4.4, 3.6, 3.0], "range_without_RPBE": [2.6, 2.1, 1.8]}}, "backward": {"rev-vdW-DF2_zero_point_change_to_the_top_eV": -0.08, "rev-vdW-DF2_prefactor_over_the_top_at_300_°C_per_s": "9.2e+11", "log10_rate_constant_per_s": {"rev-vdW-DF2": [11.2, 11.4, 11.5], "r²SCAN+rVV10": [11.2, 11.3, 11.4], "optB88-vdW": [10.8, 11.0, 11.2], "RPBE": [11.6, 11.7, 11.7], "range": [0.8, 0.7, 0.5], "range_without_RPBE": [0.4, 0.4, 0.3]}}}, "in_rev-vdW-DF2": {"apart": {"NiCl*": "Ni to 3 Ni and 3 Si; Cl to 1 Ni", "H*": "H to 1 Si", "Ni*": "Ni to 4 Ni and 3 Si", "HCl*": "no bond to the slab"}, "along_the_path": {"before": {"eV_against_the_top_on_the_structures_mesh": -1.23, "parting_Ni1–Cl2_Å": 2.22, "forming_Cl2–H3_Å": 3.08, "bonded": "Ni to 4 Ni and 4 Si; Cl to 1 Ni; H to 2 Ni"}, "top": {"eV_against_the_top_on_the_structures_mesh": 0.0, "parting_Ni1–Cl2_Å": 3.88, "forming_Cl2–H3_Å": 1.56, "bonded": "Ni to 4 Ni and 4 Si; Cl to 1 Ni; H to 1 Ni"}, "after": {"eV_against_the_top_on_the_structures_mesh": -0.17, "parting_Ni1–Cl2_Å": 5.12, "forming_Cl2–H3_Å": 1.32, "bonded": "Ni to 4 Ni and 3 Si"}}, "at_the_top": {"bonds_to_the_slab_Å": {"Ni1–Si(s)": [2.2, 2.25, 2.28, 2.5], "Ni1–Ni(s)": [2.49, 2.56, 2.67, 2.72], "Cl2–Ni(s)": [2.43], "H3–Ni(s)": [1.73]}, "own_bonds_Å": {"Cl2–H3": 1.56}, "bader_charge_e": -0.63, "bader_charges_e": {"Ni1": -0.34, "Cl2": -0.39, "H3": 0.1}, "work_function_eV": {"clean": 5.01, "with_it": 5.31}, "d_band_centre_of_the_bonded_atoms_when_clean_eV": -2.02, "largest_move_of_a_slab_atom_Å": 0.84, "wavenumbers_cm-1": "274i 46 86 168 191 227 289 414 1010", "structure_Å": "Ni1 0.00 0.00 0.37; Cl2 2.58 -1.66 2.74; H3 2.55 -2.50 1.43; Si(s) 1.09 0.23 -1.58; Ni(s) -0.70 -1.22 -1.76; Ni(s) -1.25 1.30 -1.60; Si(s) 0.26 -2.45 -0.05; Si(s) 0.17 2.25 0.04; Si(s) -2.15 -0.31 0.03; Ni(s) 2.21 -1.15 0.39; Ni(s) 2.33 1.34 -0.09"}}, "notes_on_the_results": {"doubts": ["The top moves an atom of the slab by 0.84 Å, so it doesn't simply lie on the face as that was cut."]}, "run_times": ["a search for a fragment's poses with the learned potential PET-MAD (82 atoms): 209 s on 16 vCPUs (Intel Xeon).", "a search for a step's saddles with the learned potential PET-MAD (83 atoms): 4,945 s on 16 vCPUs (Intel Xeon).", "rev-vdW-DF2 search for a saddle and its ends in our DFT code, with the learned potential PET-MAD choosing the steps, 2 runs (83 atoms): 591 to 847 s each on 16 vCPUs (AMD EPYC, Intel Xeon).", "rev-vdW-DF2 relaxation of a slab in our DFT code (80 atoms): 40 s on 16 vCPUs (Intel Xeon).", "rev-vdW-DF2 single point on a slab in our DFT code, with a search for lower electronic states, 3 runs (80 to 83 atoms): 25 to 537 s each on 16 vCPUs (AMD EPYC, Intel Xeon).", "r²SCAN+rVV10 single point on a slab in our DFT code, with a search for lower electronic states, 2 runs (80 to 83 atoms): 128 to 243 s each on 16 vCPUs (AMD EPYC, Intel Xeon).", "optB88-vdW single point on a slab in our DFT code, with a search for lower electronic states, 2 runs (80 to 83 atoms): 48 to 78 s each on 16 vCPUs (Intel Xeon).", "RPBE single point on a slab in our DFT code, with a search for lower electronic states, 2 runs (80 to 83 atoms): 28 to 59 s each on 16 vCPUs (AMD EPYC, Intel Xeon).", "searches for saddles and their ends with a learned potential, and not DFT (83 atoms): 30 s on one shared H100.", "rev-vdW-DF2 force constants of an adsorbate by finite differences in our DFT code (83 atoms): 408 s on 16 vCPUs (AMD EPYC)."]}